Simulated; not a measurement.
{"formula": "PuAs", "space_group": "Fm-3m", "property": "orbital make-up of the electronic states", "method": {"name": "r²SCAN+rVV10, with Löwdin's projections of the states", "program": "our DFT code", "known_error": "In our tests on 61 crystals, our DFT code and VASP agreed within 0.05 eV on a centre and 1 point on a share nine times in ten, but another choice of orbitals often changes a share by 10 to 60% of itself, and typically moves a centre by 0.1 eV, or by 0.3 for an early metal's d and 0.7 for a metal's p."}, "notes": ["Our DFT code projects the states on free atoms' orbitals, made orthogonal by Löwdin's method, and our own script averages over energy, so counts and shares are approximate.", "A shell's centre is the mean energy of the middle 80% of its filled states, over all its element's atoms, and its marks are the means around their 10% and 90% points. Its count includes its share of the bonds, so a formally empty shell has one too.", "Energies are from the Fermi level, and states are counted down to −12 eV, or −17 for Pu 6d, As 4s and As 4p. A shell may have gaps between its marks, so its centre is a mean and needn't be a level. Weight in a distant band can pull a mark far out, and the centre too.", "In reality the 5f states of Pu are much changed by spin–orbit coupling and by correlation, which are left out, so their figures are only a rough guide.", "Densities of states are of both spins, and are converged to about 5%, except beside narrow peaks and in dips. Those at the Fermi level are averaged over about 0.1 eV, so beside a steep edge they take in its tail.", "The rest of the states lies in shells that aren't named, such as most elements' outer s, or in no orbital, as between the atoms. Most metals' empty p shells aren't projected on, so their neighbours' counts and shares take in part of that weight.", "The d shell of Pu is wide enough to take in part of the neighbours' states, so its weight in the filled states and at the Fermi level can be too high.", "The remaining notes are on the crystal's structure and ground state.", "A partly filled 5f shell has several states in r²SCAN, and a calculation can end in one that is up to 0.1 eV per atom above the lowest, with another gap and another ranking of the magnetic orders. In our tests, r²SCAN's volumes for metals with moments on plutonium ran from 6% too small to 10% too large.", "The ground state's moments on plutonium are the spins alone, without the orbital moments that spin–orbit coupling brings. The real moments on plutonium, and their order, may be quite different, and in many such metals they vanish.", "DFT can miss strong correlation in the 5f bands of plutonium, so the real states at the Fermi level may be quite different.", "r²SCAN+rVV10 can give a metal moments that are too large, or that the real one lacks, and can choose the wrong order."], "caution": "The crystal's structure or ground state is in some doubt; see the notes after the results.", "structure": {"cell": {"a": 5.924}, "sites": [["Pu", "4a", 0, 0, 0], ["As", "4b", 0.5, 0.5, 0.5]], "relaxed_in": "r²SCAN+rVV10", "starting_structure": "a calculated one from the Materials Project"}, "values": {"filled_shells": {"Pu 6d": {"electrons_per_atom": 2.2, "centre_eV": null, "lower_mark_eV": null, "upper_mark_eV": -0.9}, "Pu 5f": {"electrons_per_atom": 5.2, "centre_eV": -1.06, "lower_mark_eV": -2.0, "upper_mark_eV": -0.5}, "As 4s": {"electrons_per_atom": 1.4, "centre_eV": -10.25, "lower_mark_eV": -10.7, "upper_mark_eV": -9.3}, "As 4p": {"electrons_per_atom": 3.5, "centre_eV": -2.29, "lower_mark_eV": -3.6, "upper_mark_eV": -1.2}}, "states_at_the_fermi_level_per_eV_per_atom": 0.19, "mean_states_per_eV_per_atom_in_ranges_from_the_fermi_level": {"−1.5 to 0 eV": 1.7, "−0.3 to 0 eV": 0.24, "0 to 0.3 eV": 0.42, "0 to 1.5 eV": 0.9}, "shares_at_the_fermi_level_percent": {"Pu 5f": 44, "Pu 6d": 33, "As 4p": 22, "the rest": 1}, "states_at_the_fermi_level_per_eV_per_atom_of_its_element": {"Pu 6d": 0.12, "Pu 5f": 0.16, "As 4s": 0.001, "As 4p": 0.081}}, "ground_state": {"method": "r²SCAN+rVV10", "program": "our DFT code", "energy_above_hull_meV_per_atom": 0, "magnetic_order": "antiferromagnetic"}, "notes_on_the_results": {"notes": ["Part of Pu 6d lies far down, among the s bands, which pull its lower mark down to −10.3 eV, and can pull its centre too, which comes out at −3.26 eV, so neither is given as a value.", "Within 1.5 eV of the Fermi level the density of states, per eV and atom and averaged over about 0.1 eV, is highest (3.41) at −0.80 eV. It stays above half of that from −0.93 to −0.38 eV. Within 1.5 eV of the Fermi level it is lowest (0.16) at −0.05 eV.", "The remaining notes are on the crystal's structure and ground state.", "In its magnetic order, a distortion strains the crystal by up to 0.2%, which is averaged out in the structure that is given."]}, "run_times": {"this_property": ["Our DFT code, r²SCAN+rVV10 single point with density of states (8 atoms, 7×7×7 k-mesh, 13×13×13 k-mesh for the density of states, spin-polarised): 35 s on 16 vCPUs (AMD EPYC)."]}}